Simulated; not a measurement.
{"formula": "Ca2PtZn", "space_group": "P4/mmm", "property": "Bader charges", "method": {"name": "r²SCAN, with Bader's analysis of the density", "program": "our DFT code", "known_error": "In our tests on over 100 crystals, our DFT code's and VASP's mean charges of an element differed by 0.01 e in the median, and by about 0.3 e at most, in perchlorates, where our DFT code's match a calculation with all the electrons."}, "notes": ["A Bader charge is not an oxidation state: in a salt it's usually smaller, and in an alloy it also counts how the atoms share the space.", "Our own script averages the atoms' charges, and gives any maximum of the density on a bond between two like atoms of a non-metal or metalloid to those atoms.", "Electrons between the atoms, as in an electride, count as an atom's unless the density has a maximum there.", "The values leave out spin–orbit coupling."], "caution": "The crystal's structure or ground state is in some doubt; see the notes after the results.", "structure": {"cell": {"a": 3.564, "c": 7.062}, "sites": [["Ca", "2g", 0, 0, 0.2336], ["Pt", "1c", 0.5, 0.5, 0], ["Zn", "1d", 0.5, 0.5, 0.5]], "relaxed_in": "r²SCAN", "starting_structure": "a guess, made by putting other elements into a known structure and scaling its cell"}, "values": {"mean_charges_e": {"Ca": 1.33, "Pt": -1.65, "Zn": -1.01}, "mean_basin_volumes_Å3": {"Ca": 13.8, "Pt": 32.2, "Zn": 29.9}}, "ground_state": {"method": "r²SCAN", "program": "our DFT code", "energy_above_hull_meV_per_atom": 117, "magnetic_order": "none"}, "notes_on_the_results": {"notes": ["The remaining notes are on the crystal's structure and ground state.", "The crystal's relaxation began in space group Pmmm with 4 atoms in the primitive cell, and ended within 0.03 Å of the higher symmetry of space group P4/mmm.", "The crystal lies 117 meV per atom above another structure of this formula, one from OQMD in space group P2_1/m."]}, "run_times": {"this_property": ["Our DFT code, r²SCAN single point with Bader charges (4 atoms, 2,352 k-points): 70 s on 4 vCPUs (Intel Xeon)."]}}